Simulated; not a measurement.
{"material": "amorphous SiO₂/largely crystalline HfO₂ with an oxide layer of 75% Mo and 25% Dy", "family": "dipole layers between amorphous silica and largely crystalline hafnia", "design": {"dopant": "Mo", "codopant": "Dy", "share": 25}, "added_cations_1e14_per_cm2": {"Dy": 1.81, "Mo": 5.44}, "method": "Learned potentials made this structure. NEP89 quenched the two films, and PET-MAD relaxed them, and then, with every mass set to 25 u, melted the middle of the stack at 5000 K, held it at 3200 K for 4.5 ps, cooled it to 1400 K in 9 ps and then to 100 K, and relaxed it. r²SCAN in our DFT code at 500 eV (PAW, Γ point, dipole correction) then relaxed it for up to 12 steps, towards 0.12 eV/Å. Atoms tagged 0 stayed where the potentials put them, and those tagged 2 moved as one body. The undoped stacks' and crystalline oxides' values were calculated beforehand in our DFT code, with the same PAW files. A threshold shift is the vacuum step of a blank, which is the same stack with a layer of HfO₂, less this stack's. The learned potential is poor for open 4f shells, so it melted Y in place of Dy, and only the DFT relaxation tells the two apart. There Dy is trivalent, with its 4f electrons held in the core, so their levels are left out of the gap.", "check_against_measurements": "This method missed its check: for six elements, differences between mean shifts were 0.32 V off, where 0.25 was allowed and predicting no change gives 0.44. That supports a large change's direction, and not its size. The other quantities are unchecked. Measured with Dy alone, in other stacks: about −0.25 V from a 1 nm cap, of which an unknown share reached the interface (Van Elshocht et al., Journal of Vacuum Science and Technology B 27, 209, 2009). No measured shift was compared for Mo.", "limits": "There is no silicon channel, gate metal or fixed charge, and the layer was put at the interface by hand. The potentials have no explicit long-range electrostatics. PET-MAD's energies favour large dipoles more than r²SCAN's do, so it probably exaggerates differences between layers. The slab's free faces can set its gap. The melt's height is fixed by an assumed volume for each oxide, which the added thickness mostly repeats.", "note": "This is one small glass. Its step scatters from glass to glass by 0.6 to 1.2 V, depending on the layer, so only the mean of many is a prediction. A state's shares are as our DFT code divides it among the atoms, and another division would give other shares.", "caution": "Some of these results are doubtful; see the notes after them.", "zero_of_the_shifts": "The blank only adds HfO₂ to HfO₂, which should shift nothing, yet its vacuum step lies 0.26 ± 0.05 V from that of the stack with no layer, for an unknown cause. So the zero of these shifts is unsure by about that much, and those from the blank were mostly more negative than the measured ones. This layer's mean shift is negative from the blank and positive from the stack with no layer, so the calculation doesn't show which way it moves a threshold.", "threshold_shift_of_all_cells_V": {"mean": -0.153, "standard_error": 0.077, "cells": 123, "mean_from_the_stack_with_no_layer": 0.105}, "left_out_of_the_mean_because": "the gap was under 0.2 eV", "r2SCAN": {"vacuum_step_hafnia_less_silica_eV": -3.714, "slab_gap_eV": 0.041, "highest_filled_state_shares": {"Si": 0.02, "O": 0.96, "Hf": 0.0, "Mo": 0.01, "Dy": 0.01}, "lowest_empty_state_shares": {"Si": 0.0, "O": 0.35, "Hf": 0.05, "Mo": 0.61, "Dy": 0.0}, "threshold_shift_V": 2.753, "largest_force_left_eV_per_angstrom": 0.098, "dopants": {"Dy": {"effective_coordination_number": 4.68, "oxygen_bond_angstrom": 2.225, "share_of_its_oxygens_on_Si": 0.3, "share_of_its_oxygens_on_Hf": 0.2}, "Mo": {"effective_coordination_number": 4.44, "oxygen_bond_angstrom": 1.827, "share_of_its_oxygens_on_Si": 0.25, "share_of_its_oxygens_on_Hf": 0.46}}, "Si_O_Si_bridges": 43, "oxygens_on_one_Si": 10, "O_O_bonds": 0}, "structure_from_the_learned_potentials": {"cell_angstrom": [10.5, 10.5, 30.0], "elements": "Si O Si O O Si Si O Si O O O O Si O Si O O O O Si O Si O O Si Si Si O O O O Si O O Si O O O Si O O O Si O Si O O O O O O O Si Si O O O O O O O Si Si Si O Si O O Si O O Hf Hf Hf Hf Hf O O O Hf Hf O Hf Hf O O O O O O Hf O O O O O O Hf Hf O Hf O O O O O O Hf O O O Hf O Hf O Hf Hf O O O O O Hf O Hf O O O O O Hf Hf O Hf Hf O O O O O O O O O O O O O O O Mo O Mo O Mo O Mo Dy O O O O Mo O O Dy O Mo O O O O", "tags": "11110010100100000000010111100001010100101010001010110011000111111111001122212222211122112112121211111212111212122212112122121212122112212111212211111111111111111111111111111", "positions_angstrom": [[6.981, 4.758, 8.823], [4.078, 3.707, 11.543], [0.445, 2.027, 10.931], [10.021, 1.509, 12.171], [0.617, 8.298, 5.529], [5.634, 7.336, 8.21], [5.665, 3.95, 11.302], [6.863, 6.361, 8.659], [9.839, 1.221, 13.724], [8.092, 10.269, 7.606], [0.619, 5.64, 5.665], [4.658, 7.798, 9.368], [3.835, 1.949, 5.039], [0.667, 4.243, 6.495], [4.625, 6.351, 7.384], [8.202, 0.136, 6.011], [4.425, 3.103, 7.28], [7.179, 9.641, 5.199], [0.771, 4.534, 8.093], [8.822, 2.155, 8.24], [4.677, 1.736, 8.119], [5.707, 4.224, 9.684], [8.435, 2.931, 6.873], [2.93, 9.922, 9.382], [6.264, 5.093, 12.264], [1.694, 7.659, 11.066], [3.503, 2.253, 11.085], [1.352, 7.004, 6.125], [7.817, 1.752, 5.888], [5.42, 7.312, 5.038], [9.778, 3.491, 6.173], [0.819, 8.72, 10.119], [3.579, 0.453, 5.682], [6.371, 2.534, 11.791], [2.006, 3.444, 6.062], [4.071, 9.036, 10.228], [9.753, 10.49, 5.531], [1.272, 7.04, 7.758], [0.184, 10.388, 14.226], [5.799, 8.831, 5.604], [4.178, 1.163, 12.102], [2.869, 7.014, 5.576], [1.952, 2.232, 11.449], [7.788, 0.97, 8.654], [6.238, 1.427, 8.443], [0.658, 9.84, 6.027], [8.121, 4.26, 9.823], [2.009, 0.063, 5.472], [10.0, 6.029, 9.646], [0.725, 9.852, 7.636], [7.894, 0.486, 10.175], [5.642, 1.733, 14.302], [3.978, 0.544, 7.26], [3.627, 3.347, 5.885], [7.424, 6.227, 12.442], [0.597, 0.886, 9.765], [5.976, 8.555, 7.197], [4.214, 4.76, 5.286], [7.401, 4.099, 7.396], [4.829, 6.904, 16.685], [6.507, 10.469, 12.907], [3.882, 1.955, 9.536], [9.409, 4.83, 10.557], [0.937, 5.963, 8.916], [5.66, 1.389, 12.695], [3.148, 8.348, 11.381], [1.282, 9.976, 9.202], [8.861, 5.552, 11.896], [4.566, 9.791, 5.121], [4.319, 6.324, 5.781], [10.398, 3.539, 10.658], [1.968, 6.307, 10.118], [6.939, 4.383, 23.431], [9.526, 2.63, 24.529], [4.276, 9.632, 24.522], [2.656, 4.386, 19.617], [9.529, 9.63, 24.527], [8.38, 0.884, 24.955], [5.53, 6.131, 22.946], [2.808, 6.132, 23.142], [1.692, 4.383, 23.433], [5.311, 6.104, 20.825], [4.143, 4.35, 21.077], [0.151, 2.658, 20.857], [9.526, 6.129, 24.529], [5.57, 4.386, 24.906], [9.475, 8.028, 20.899], [9.402, 4.34, 21.015], [0.32, 7.885, 24.895], [4.127, 7.827, 21.202], [3.959, 2.767, 19.145], [1.693, 7.884, 23.426], [1.707, 9.671, 19.339], [8.378, 4.383, 24.957], [8.356, 1.284, 14.314], [0.319, 4.378, 24.903], [6.212, 5.398, 18.981], [4.04, 0.573, 17.562], [2.705, 7.813, 19.644], [2.737, 1.027, 19.016], [4.393, 8.909, 18.984], [6.942, 7.878, 23.427], [9.205, 0.958, 21.314], [2.806, 2.635, 23.145], [4.126, 0.721, 20.633], [1.535, 9.582, 16.092], [7.963, 8.484, 9.496], [0.281, 2.625, 22.947], [5.157, 2.545, 20.785], [8.06, 6.129, 23.135], [9.085, 2.456, 19.304], [5.527, 2.641, 22.946], [6.943, 0.883, 23.427], [2.805, 9.634, 23.134], [0.227, 9.672, 20.817], [5.569, 0.884, 24.894], [5.57, 9.486, 17.356], [5.297, 9.496, 20.752], [8.38, 7.876, 24.955], [6.712, 4.423, 21.282], [8.055, 2.635, 23.141], [3.129, 7.887, 24.952], [9.995, 8.157, 17.966], [4.276, 2.634, 24.532], [1.425, 7.969, 21.285], [1.69, 0.883, 23.428], [7.01, 8.163, 17.666], [3.129, 0.881, 24.953], [1.415, 4.297, 21.324], [0.278, 9.634, 22.942], [5.57, 7.883, 24.898], [8.192, 8.071, 19.182], [7.887, 4.283, 19.667], [3.129, 4.386, 24.962], [4.278, 6.134, 24.531], [10.392, 6.183, 20.846], [5.528, 9.629, 22.939], [6.703, 7.825, 20.848], [3.218, 4.641, 17.466], [1.452, 2.716, 19.317], [0.285, 6.128, 22.948], [9.144, 10.083, 19.313], [0.32, 0.878, 24.901], [8.052, 9.63, 23.145], [7.944, 6.753, 13.85], [0.302, 2.225, 14.702], [1.322, 1.326, 17.224], [6.659, 0.883, 21.335], [8.772, 9.24, 12.054], [6.835, 7.504, 11.618], [0.89, 7.356, 12.395], [7.403, 9.208, 10.895], [6.699, 2.472, 19.424], [6.97, 10.433, 14.767], [5.462, 9.764, 10.637], [1.372, 0.944, 15.515], [0.313, 7.108, 15.488], [4.845, 5.422, 17.516], [4.905, 2.136, 16.242], [5.736, 4.185, 16.599], [2.957, 1.422, 15.04], [2.284, 7.445, 17.57], [1.309, 0.927, 21.25], [8.008, 0.981, 19.925], [6.68, 10.17, 19.248], [6.637, 0.678, 16.568], [9.728, 7.943, 13.544], [5.547, 9.38, 15.322], [0.841, 8.08, 16.808], [8.788, 6.102, 19.347], [1.358, 6.088, 19.516], [8.21, 9.274, 14.966], [3.927, 6.135, 19.303]]}, "structure_after_r2SCAN": {"cell_angstrom": [10.5, 10.5, 30.0], "elements": "Si O Si O O Si Si O Si O O O O Si O Si O O O O Si O Si O O Si Si Si O O O O Si O O Si O O O Si O O O Si O Si O O O O O O O Si Si O O O O O O O Si Si Si O Si O O Si O O Hf Hf Hf Hf Hf O O O Hf Hf O Hf Hf O O O O O O Hf O O O O O O Hf Hf O Hf O O O O O O Hf O O O Hf O Hf O Hf Hf O O O O O Hf O Hf O O O O O Hf Hf O Hf Hf O O O O O O O O O O O O O O O Mo O Mo O Mo O Mo Dy O O O O Mo O O Dy O Mo O O O O", "tags": "11110010100100000000010111100001010100101010001010110011000111111111001122212222211122112112121211111212111212122212112122121212122112212111212211111111111111111111111111111", "positions_angstrom": [[6.98, 4.763, 8.81], [4.092, 3.69, 11.546], [0.451, 2.033, 10.938], [10.092, 1.504, 12.227], [0.617, 8.298, 5.529], [5.634, 7.336, 8.21], [5.664, 3.933, 11.237], [6.863, 6.361, 8.659], [9.967, 1.24, 13.783], [8.092, 10.269, 7.606], [0.619, 5.64, 5.665], [4.671, 7.805, 9.376], [3.835, 1.949, 5.039], [0.667, 4.243, 6.495], [4.625, 6.351, 7.384], [8.202, 0.136, 6.011], [4.425, 3.103, 7.28], [7.179, 9.641, 5.199], [0.771, 4.534, 8.093], [8.822, 2.155, 8.24], [4.677, 1.736, 8.119], [5.689, 4.217, 9.635], [8.435, 2.931, 6.873], [2.934, 9.927, 9.398], [6.262, 5.057, 12.216], [1.721, 7.639, 11.029], [3.506, 2.245, 11.076], [1.352, 7.004, 6.125], [7.817, 1.752, 5.888], [5.42, 7.312, 5.038], [9.778, 3.491, 6.173], [0.837, 8.704, 10.102], [3.579, 0.453, 5.682], [6.385, 2.515, 11.696], [2.006, 3.444, 6.062], [4.075, 9.035, 10.228], [9.753, 10.49, 5.531], [1.272, 7.04, 7.758], [0.306, 10.413, 14.284], [5.799, 8.831, 5.604], [4.184, 1.156, 12.108], [2.869, 7.014, 5.576], [1.958, 2.254, 11.444], [7.788, 0.97, 8.654], [6.238, 1.427, 8.443], [0.658, 9.84, 6.027], [8.096, 4.306, 9.868], [2.009, 0.063, 5.472], [10.021, 6.032, 9.66], [0.725, 9.852, 7.636], [7.909, 0.476, 10.183], [5.738, 1.758, 14.222], [3.978, 0.544, 7.26], [3.627, 3.347, 5.885], [7.365, 6.217, 12.443], [0.591, 0.876, 9.789], [5.976, 8.555, 7.197], [4.214, 4.76, 5.286], [7.401, 4.099, 7.396], [5.195, 6.728, 16.42], [6.61, 10.512, 12.823], [3.891, 1.938, 9.544], [9.406, 4.859, 10.576], [0.95, 5.957, 8.901], [5.688, 1.396, 12.628], [3.161, 8.34, 11.385], [1.284, 9.976, 9.191], [8.868, 5.651, 11.908], [4.566, 9.791, 5.121], [4.319, 6.324, 5.781], [10.362, 3.542, 10.714], [1.998, 6.288, 10.095], [7.3, 4.354, 23.285], [9.887, 2.6, 24.383], [4.637, 9.603, 24.376], [3.029, 4.356, 19.474], [9.889, 9.6, 24.381], [8.74, 0.854, 24.809], [5.891, 6.101, 22.8], [3.169, 6.103, 22.996], [2.053, 4.354, 23.287], [5.669, 6.09, 20.666], [4.513, 4.341, 20.935], [0.478, 2.637, 20.707], [9.886, 6.099, 24.383], [5.931, 4.356, 24.76], [9.816, 7.989, 20.726], [9.756, 4.318, 20.879], [0.68, 7.856, 24.749], [4.454, 7.779, 21.063], [4.25, 2.687, 19.096], [2.053, 7.854, 23.28], [2.005, 9.602, 19.213], [8.739, 4.354, 24.811], [8.465, 1.322, 14.345], [0.68, 4.349, 24.757], [6.608, 5.429, 18.85], [4.272, 0.575, 17.5], [3.034, 7.77, 19.472], [2.981, 0.995, 18.958], [4.69, 8.894, 18.868], [7.302, 7.848, 23.281], [9.579, 0.896, 21.154], [3.166, 2.606, 23.0], [4.471, 0.667, 20.56], [1.883, 9.556, 15.917], [7.916, 8.466, 9.484], [0.642, 2.596, 22.801], [5.495, 2.49, 20.659], [8.421, 6.099, 22.989], [9.409, 2.424, 19.176], [5.888, 2.612, 22.8], [7.304, 0.853, 23.282], [3.166, 9.604, 22.988], [0.532, 9.638, 20.664], [5.929, 0.855, 24.748], [5.826, 9.581, 17.248], [5.628, 9.45, 20.614], [8.74, 7.846, 24.809], [7.09, 4.43, 21.148], [8.416, 2.605, 22.995], [3.49, 7.857, 24.806], [10.308, 8.141, 17.722], [4.637, 2.605, 24.386], [1.759, 7.913, 21.148], [2.051, 0.853, 23.282], [7.243, 8.197, 17.598], [3.49, 0.852, 24.807], [1.776, 4.265, 21.191], [0.639, 9.604, 22.796], [5.931, 7.854, 24.752], [8.573, 7.998, 18.957], [8.238, 4.258, 19.522], [3.489, 4.357, 24.817], [4.638, 6.104, 24.385], [10.755, 6.151, 20.693], [5.889, 9.599, 22.793], [7.051, 7.804, 20.722], [3.671, 4.468, 17.331], [1.755, 2.734, 19.169], [0.646, 6.099, 22.802], [9.448, 10.04, 19.156], [0.68, 0.848, 24.755], [8.413, 9.601, 22.999], [7.841, 6.661, 13.9], [0.414, 2.232, 14.783], [1.484, 1.172, 17.266], [7.035, 0.865, 21.212], [8.811, 9.164, 12.019], [6.8, 7.524, 11.663], [0.914, 7.307, 12.347], [7.413, 9.223, 10.881], [7.024, 2.466, 19.308], [7.12, 10.45, 14.644], [5.473, 9.754, 10.661], [1.54, 0.951, 15.523], [0.614, 7.093, 15.263], [5.268, 5.338, 17.362], [5.089, 2.186, 16.167], [6.213, 4.095, 16.53], [3.103, 1.51, 15.07], [2.585, 7.378, 17.396], [1.686, 0.906, 21.071], [8.333, 0.946, 19.767], [6.97, 10.235, 19.119], [6.832, 0.735, 16.472], [9.691, 7.758, 13.43], [5.673, 9.436, 15.265], [1.179, 8.043, 16.576], [9.197, 6.051, 19.171], [1.714, 6.039, 19.373], [8.328, 9.259, 14.832], [4.283, 6.102, 19.124]]}, "notes_on_the_results": {"known_limit": "Where our DFT code holds a lanthanide's 4f shell in the core, it uses pslibrary's PAW files with an added f projector. That projector was set by agreement with VASP, so a repeat in VASP isn't wholly independent. "}, "run_times": ["melt and quench of 2 cells with the learned potential PET-MAD, 64 runs (173 atoms): 3,286 to 8,444 s each on 4 vCPUs (AMD EPYC, Intel Xeon).", "r²SCAN relaxation in our DFT code, 126 runs (173 atoms): 131 to 970 s each on 16 vCPUs (AMD EPYC, Intel Xeon).", "HSE06 single point in our DFT code, 4 runs (173 atoms): 811 to 1,374 s each on 16 vCPUs (AMD EPYC, Intel Xeon)."]}